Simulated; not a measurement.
{"formula": "K2LiBO3", "space_group": "C2", "property": "phonon spectrum", "method": {"name": "harmonic phonons by finite displacements in r²SCAN", "program": "The DFT code for the forces and phonopy 4.13 for the dynamical matrices, with our own scripts for the force constants, their interpolation and the sums", "known_error": "In our tests of r²SCAN on insulators without moments, the highest optical frequency at Γ, without any longitudinal shift, was typically 1.3% from the measured one (91 crystals) and the entropy at 298 K 1.2% (62), with nine in ten within about 6 and 4%, but one soft polar mode was 30% too low. Those tests had phonopy's usual interpolation, and not this one, which hasn't been tested against measurement. It's least sure for the softest sound waves, which it can make too stiff or too soft, and so for the displacements, above all in layers, chains or molecules."}, "notes": ["The force constants are from frozen waves at 6 distinct wavevectors, on a superlattice that is at least 10 Å across.", "The LO–TO splitting is from Born charges and ε∞ found by perturbation theory with r²SCAN.", "The optical frequencies at Γ are without the shift of the longitudinal modes.", "The sums over the modes are given whether or not the crystal survives to each temperature, and leave out anharmonicity and thermal expansion.", "An instability between the calculated wavevectors could be missed, as could a weak one to a uniform strain.", "The Debye temperature is that of a Debye spectrum with the same mean frequency, and can lie far from the usual one, which rests on the sound waves.", "Wavevectors q are in the reciprocal axes of the conventional cell.", "The remaining notes are on the crystal's structure and ground state.", "The gap in r²SCAN is typically 20 to 30% too narrow, by our tests."], "values": {"has_imaginary_modes": false, "highest_frequency_cm-1": 1335, "optical_frequencies_at_gamma_cm-1": [71, 74, 75, 107, 129, 131, 135, 147, 148, 152, 164, 177, 185, 195, 207, 220, 238, 245, 251, 261, 298, 412, 432, 462, 495, 527, 530, 581, 583, 614, 614, 780, 791, 890, 892, 1149, 1154, 1253, 1283], "highest_longitudinal_frequency_at_gamma_cm-1": 1335, "frequencies_at_zone_boundary_cm-1": {"q = (1/2, 1/2, 1/2)": [39, 69, 86, 89, 102, 107, 108, 110, 129, 131, 144, 158, 172, 177, 182, 188, 197, 207, 229, 244, 247, 260, 266, 298, 417, 426, 454, 498, 520, 537, 577, 582, 620, 626, 780, 793, 892, 894, 1148, 1188, 1274, 1302], "q = (1, 0, 0)": [40, 75, 88, 90, 105, 105, 116, 121, 127, 138, 144, 164, 168, 170, 178, 188, 194, 223, 230, 240, 248, 256, 278, 305, 413, 420, 454, 507, 520, 538, 569, 588, 613, 626, 782, 795, 890, 897, 1177, 1182, 1264, 1268], "q = (0, 0, 1/2)": [44, 50, 62, 65, 90, 91, 105, 112, 115, 135, 138, 156, 157, 176, 178, 184, 196, 200, 224, 235, 244, 267, 288, 306, 412, 435, 465, 494, 530, 556, 581, 589, 614, 615, 784, 792, 890, 892, 1154, 1158, 1289, 1294], "q = (1/2, 1/2, 0)": [44, 62, 79, 81, 93, 102, 112, 129, 133, 142, 150, 156, 165, 172, 174, 193, 201, 208, 227, 238, 248, 258, 266, 299, 415, 427, 454, 499, 521, 539, 577, 582, 620, 625, 781, 793, 892, 894, 1147, 1191, 1264, 1305], "q = (1, 0, 1/2)": [59, 73, 83, 91, 91, 105, 112, 117, 137, 144, 150, 161, 171, 178, 183, 189, 195, 213, 225, 241, 244, 262, 274, 306, 412, 422, 453, 507, 517, 536, 577, 581, 614, 626, 780, 793, 892, 896, 1177, 1184, 1263, 1276]}, "dispersion_cm-1": {"(ζ, 0, 0)": {"ζ = 0": [0, 0, 0, 73, 74, 80, 112, 131, 131, 135, 148, 148, 152, 166, 177, 195, 202, 214, 238, 239, 251, 255, 265, 298, 412, 444, 495, 500, 528, 530, 581, 583, 614, 615, 788, 791, 890, 892, 1154, 1187, 1254, 1283], "ζ = 1/2*": [48, 58, 66, 77, 90, 97, 106, 129, 135, 139, 145, 156, 162, 171, 175, 184, 196, 225, 230, 237, 249, 254, 271, 299, 414, 428, 479, 504, 524, 535, 574, 585, 614, 620, 784, 794, 890, 895, 1164, 1186, 1257, 1278], "ζ = 1": [40, 75, 88, 90, 105, 105, 116, 121, 127, 138, 144, 164, 168, 170, 178, 188, 194, 223, 230, 240, 248, 256, 278, 305, 413, 420, 454, 507, 520, 538, 569, 588, 613, 626, 782, 795, 890, 897, 1177, 1182, 1264, 1268]}, "(0, ζ, 0)": {"ζ = 0": [0, 0, 0, 71, 75, 87, 107, 129, 132, 137, 147, 150, 162, 164, 183, 185, 207, 208, 220, 245, 251, 261, 267, 300, 413, 432, 462, 495, 527, 552, 581, 583, 614, 628, 780, 793, 890, 892, 1149, 1182, 1253, 1335], "ζ = 1/2*": [38, 55, 85, 95, 97, 108, 116, 125, 134, 136, 147, 157, 160, 170, 189, 191, 201, 209, 209, 247, 248, 256, 261, 299, 416, 423, 455, 501, 521, 546, 572, 582, 616, 628, 780, 793, 891, 894, 1164, 1175, 1265, 1307], "ζ = 1": [40, 75, 88, 90, 105, 105, 116, 121, 127, 138, 144, 164, 168, 170, 178, 188, 194, 223, 230, 240, 248, 256, 278, 305, 413, 420, 454, 507, 520, 538, 569, 588, 613, 626, 782, 795, 890, 897, 1177, 1182, 1264, 1268]}, "(0, 0, ζ)": {"ζ = 0": [0, 0, 0, 71, 74, 93, 115, 131, 131, 135, 148, 151, 152, 168, 177, 185, 195, 208, 228, 238, 251, 252, 292, 298, 412, 434, 466, 495, 530, 558, 581, 588, 614, 615, 785, 791, 890, 893, 1154, 1159, 1283, 1296], "ζ = 1/4*": [25, 35, 59, 64, 75, 92, 107, 115, 129, 135, 149, 152, 159, 171, 177, 185, 195, 204, 225, 236, 247, 261, 289, 303, 412, 434, 466, 494, 530, 557, 581, 589, 614, 615, 784, 792, 890, 893, 1154, 1159, 1286, 1295], "ζ = 1/2": [44, 50, 62, 65, 90, 91, 105, 112, 115, 135, 138, 156, 157, 176, 178, 184, 196, 200, 224, 235, 244, 267, 288, 306, 412, 435, 465, 494, 530, 556, 581, 589, 614, 615, 784, 792, 890, 892, 1154, 1158, 1289, 1294]}}, "density_of_states": {"bin_width_cm-1": 100, "percent_of_modes": [13, 27, 17, 1, 8, 11, 5, 5, 5, 0, 0, 5, 4, 1]}, "mean_frequency_cm-1": 415, "mean_frequency_by_element_cm-1": {"K": 134, "Li": 462, "B": 881, "O": 432}, "debye_temperature_of_the_mean_frequency_K": 797, "widest_gap_cm-1": 250, "branch_groups": [{"branches": 24, "range_cm-1": [0, 306], "kinetic_energy_percent": {"K": 50, "O": 44}}, {"branches": 4, "range_cm-1": [412, 508], "kinetic_energy_percent": {"Li": 86, "O": 10}}, {"branches": 2, "range_cm-1": [517, 558], "kinetic_energy_percent": {"Li": 73, "O": 24}}, {"branches": 2, "range_cm-1": [569, 589], "kinetic_energy_percent": {"O": 81, "Li": 13}}, {"branches": 2, "range_cm-1": [613, 628], "kinetic_energy_percent": {"O": 82, "Li": 13}}, {"branches": 2, "range_cm-1": [780, 796], "kinetic_energy_percent": {"B": 81, "O": 18}}, {"branches": 2, "range_cm-1": [889, 897], "kinetic_energy_percent": {"O": 98}}, {"branches": 2, "range_cm-1": [1147, 1196], "kinetic_energy_percent": {"B": 73, "O": 26}}, {"branches": 2, "range_cm-1": [1253, 1335], "kinetic_energy_percent": {"B": 74, "O": 26}}], "zero_point_energy_meV_per_atom": 77.3, "vibrational_free_energy_meV_per_atom": {"50 K": 77, "100 K": 75, "200 K": 63, "298 K": 44, "600 K": -48, "1000 K": -222}, "vibrational_entropy_J_per_K_mol_atoms": {"50 K": 2.1, "100 K": 6.8, "200 K": 15.2, "298 K": 21.7, "600 K": 35.8, "1000 K": 47.6}, "isochoric_heat_capacity_J_per_K_mol_atoms": {"50 K": 4.2, "100 K": 9.4, "200 K": 14.8, "298 K": 17.9, "600 K": 22.2, "1000 K": 23.8}, "isochoric_specific_heat_at_298_K_J_per_g_K": 0.872, "mean_on_site_force_constant_N_per_m": {"K": 50, "Li": 93, "B": 594, "O": 273}, "rms_displacement_along_one_axis_at_298_K_Å": {"K": 0.144, "Li": 0.117, "B": 0.102, "O": 0.124}, "rms_displacement_along_one_axis_at_0_K_Å": {"K": 0.063, "Li": 0.079, "B": 0.057, "O": 0.067}, "rms_displacement_by_axis_at_298_K_Å": {"K": {"a": 0.139, "b": 0.141, "c": 0.144}, "Li": {"a": 0.109, "b": 0.112, "c": 0.126}, "B": {"a": 0.096, "b": 0.103, "c": 0.107}, "O": {"a": 0.124, "b": 0.117, "c": 0.124}}}, "structure": {"cell": {"a": 8.718, "b": 6.062, "c": 7.329, "beta": 102.9}, "sites": [["K", "2a", 0, 0, 0], ["K", "2b", 0, 0.1625, 0.5], ["K", "4c", 0.1741, 0.6646, 0.6764], ["Li", "4c", 0.1354, 0.4066, 0.9687], ["B", "4c", 0.1477, 0.6389, 0.2166], ["O", "4c", 0.0674, 0.4374, 0.2116], ["O", "4c", 0.13, 0.8072, 0.3351], ["O", "4c", 0.2409, 0.6661, 0.0856]], "relaxed_in": "r²SCAN", "starting_structure": "a measured one from the Crystallography Open Database"}, "ground_state": {"method": "r²SCAN", "program": "dft", "energy_above_hull_meV_per_atom": 0, "magnetic_order": "none"}, "notes_on_the_results": {"notes": ["For the interpolation, each force constant, apart from the dipoles' part, which is summed by Ewald's method, is shared among its pair's periodic images, with weights that fall as the seventh power of their distance, and the shares are then adjusted to meet Born and Huang's conditions of rotational invariance and zero stress. That leaves the modes at the superlattice's own wavevectors as they were calculated.", "The zone's boundary is listed only where a wave doubles the cell. The softest mode there has 87% of its kinetic energy on K and 11% on O. K moves furthest.", "The dispersion's lines are in the reciprocal axes of the conventional cell, and run from Γ up to the wave that doubles the primitive cell. A point with * is interpolated, which is least sure for the lowest branches, and can make a real mode imaginary, or an imaginary one real. At ζ = 0 the longitudinal modes have their shift for that direction."]}, "run_times": {"this_property": ["r²SCAN single point, 45 runs (14 atoms, 64 k-points): 12 to 17 s each on 4 vCPUs (AMD EPYC), summing to 11 min.", "r²SCAN single point, 148 runs (28 atoms, 32 k-points): 7 to 13 s each on 16 vCPUs (AMD EPYC), summing to 24 min.", "r²SCAN DFPT permittivity and Born charges with their ground state (14 atoms, 48 k-points, further k-points of its own for the field's response): 12 s on 16 vCPUs (AMD EPYC).", "phonopy, phonon spectrum and thermal properties from given force constants (14 atoms): 5 s on 4 vCPUs (AMD EPYC).", "phonopy, phonon spectrum and thermal properties from given force constants (14 atoms): 19 s on 1 vCPU (Intel Xeon).", "phonopy, phonon density of states from given force constants (14 atoms): 7 s on 1 vCPU (Intel Xeon).", "phonopy, phonon dispersion from given force constants (14 atoms): 1 s on 1 vCPU (Intel Xeon).", "Together these used 7.2 vCPU-hours."]}}